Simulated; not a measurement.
{"material": "amorphous Ga₅₀Hf₅₀ oxide", "nominal_atomic_percent": {"Ga": 18.18, "Hf": 18.18, "O": 63.64}, "how_its_cells_were_made": "The learned potential PET-MAD-S 1.6 cooled 6 melts of about 99 atoms (starting temperature 4100 to 4500 K) at 91 to 99 K/ps, with its pressure corrected to DFT's, to 45% of their starting temperature, and then to 300 K in a few ps. VASP, in r²SCAN+rVV10 without spin, then relaxed each glass's atoms and volume at 0 K. Springs kept the hot anions from pairing. So fast a quench leaves more disorder than a real glass has, and the composition may really crystallise or unmix.", "cells": 6, "density": {"method": "The volume that VASP's r²SCAN+rVV10 gave after the learned potential's quench.", "known_error": "It was 4% from the measured density (root mean square) in 45 oxide glasses and dense films.", "g_per_cm3": 7.46}, "thermal_conductivity": {"method": "Calculated by the harmonic theory of Allen and Feldman, in r²SCAN+rVV10 without spin, by our plane-wave PAW DFT code. That relaxed each cell's atoms again at its volume, to 0.003 eV/Å, and found its force constants by perturbation theory, at 500 eV and Γ. They were interpolated to 4×4×4 wavevectors, with the long-ranged forces of the Born charges. A mode's diffusivity sums its couplings to the others by the heat flux, and we gave that sum's delta function a Gaussian's standard deviation of 1.1 meV, which is four spacings of the lower half of the modes. The modes have Bose–Einstein statistics, and the structure is frozen at every temperature. Anharmonicity, the long free paths of sound waves, any electrons' heat and a film's interfaces are left out.", "known_error": "It usually reads low, and it failed its check on films. For about 55 bulk oxide glasses at room temperature, it gave a median 0.8 of the measured value, and 0.65 to 1.1 for eight in ten. About a quarter of those were measured as diffusivities, which we multiplied by our own heat capacities. For 19 oxide and nitride films the median was 0.8 too, but that range was 0.5 to 1.6, and it predicted the changes between one laboratory's films no better than assuming none. In–Zn and In–Ga–Zn oxides read 0.45 to 0.75, and no oxide of Hf or Zr could be checked. Other temperatures are nearly unchecked, and the cold values can be much lower still, as Si₃N₄'s was at 100 K.", "numerical_tests": "In tests on three to fourteen oxide cells each, other k-points, a higher cutoff or HSE06 moved the value at 300 K by under 2%. Twice the atoms moved Al₂O₃'s by 2%, and SiO₂'s by −1 ± 8%. VASP's force constants, with our own sum, agreed within 3% in two cells.", "cautions": ["Some of these results are doubtful; see the notes after them."], "at_300_k_w_per_m_k": 0.801, "its_standard_error_over_the_cells": 0.01, "by_cell_at_300_k_w_per_m_k": {"1": 0.773, "2": 0.796, "3": 0.748, "4": 0.84, "5": 0.825, "6": 0.827}, "thermal_diffusivity_at_300_k_mm2_per_s": 0.317, "by_temperature_w_per_m_k": {"100 K": 0.407, "150 K": 0.555, "200 K": 0.664, "250 K": 0.744, "300 K": 0.801, "400 K": 0.874, "500 K": 0.915, "600 K": 0.939}, "notes_on_the_results": {"cautions": ["In cell 6, the Bragg reflections are near or over our limit for a glass, so there may be some crystalline order."]}}, "minimum_thermal_conductivity": {"method": "Cahill and Pohl's formula, for comparison, with the speeds of sound from Voigt's averages of VASP's r²SCAN+rVV10 elastic constants. For those a learned potential proposed how the ions follow a strain.", "known_error": "For about 75 oxides and nitrides, the value at 300 K was a median 1.0 times the measured one, and 0.7 to 1.6 for eight in ten. Such cells' Young's moduli average about a fifth under the measured ones, so the speeds are probably a tenth low.", "longitudinal_and_transverse_speeds_km_per_s": [4.89, 2.5], "at_300_k_w_per_m_k": 0.93, "at_high_temperature_w_per_m_k": 1.0}, "thermodynamics": {"method": "Our harmonic sums over the same r²SCAN+rVV10 modes of our DFT code, at constant volume.", "known_error": "They weren't checked against measurements. They leave out anharmonicity, expansion, the glass transition and the configurational entropy.", "heat_capacity_j_per_g_k": {"100 K": 0.143, "150 K": 0.212, "200 K": 0.267, "250 K": 0.308, "300 K": 0.339, "400 K": 0.378, "500 K": 0.401, "600 K": 0.415}, "vibrational_entropy_at_300_k_j_per_k_and_mole_of_atoms": 20.0, "zero_point_energy_mev_per_atom": 68.9}, "vibrations": {"method": "Our sums over the same harmonic r²SCAN+rVV10 modes and Allen–Feldman diffusivities of our DFT code, with the cells pooled. A participation ratio is 1 where all atoms share a mode's energy equally.", "known_error": "They weren't checked against measurements. In four cells of various glasses, VASP's wavenumbers agreed within about 5 cm⁻¹ (root mean square). So small a cell describes the lowest band poorly, and overstates a localised mode's participation ratio.", "columns": ["per cent of the modes", "their mean diffusivity in mm²/s", "per cent of the conductivity at 300 K", "their mean participation ratio at Γ", "per cent of the infrared intensity at Γ, by the Born charges of every cell"], "by_wavenumber_per_cm": {"0 to 50": [1.7, 0.829, 5.9, 0.14, 0.1], "50 to 100": [7.5, 0.478, 14.9, 0.26, 0.7], "100 to 150": [10.1, 0.381, 15.7, 0.29, 1.4], "150 to 200": [9.3, 0.337, 12.4, 0.37, 3.0], "200 to 250": [8.7, 0.279, 9.3, 0.39, 5.7], "250 to 300": [7.9, 0.261, 7.5, 0.37, 7.6], "300 to 350": [6.9, 0.25, 6.0, 0.35, 11.0], "350 to 400": [6.1, 0.251, 4.9, 0.31, 11.4], "400 to 450": [5.8, 0.263, 4.6, 0.3, 12.5], "450 to 500": [6.2, 0.266, 4.6, 0.27, 12.6], "500 to 550": [5.9, 0.261, 3.9, 0.26, 9.7], "550 to 600": [4.9, 0.278, 3.1, 0.27, 7.2], "600 to 650": [4.6, 0.263, 2.5, 0.24, 5.8], "650 to 700": [4.1, 0.261, 2.0, 0.22, 3.7], "700 to 750": [4.0, 0.214, 1.4, 0.2, 2.8], "750 to 800": [3.2, 0.179, 0.8, 0.15, 2.4], "800 to 850": [2.2, 0.102, 0.3, 0.08, 1.5], "850 to 900": [0.6, 0.037, 0.0, 0.04, 0.5], "900 to 950": [0.2, 0.05, 0.0, 0.02, 0.4]}}, "dielectric_response": {"method": "Perturbation theory in r²SCAN+rVV10 by our DFT code, on a shifted 2×2×2 mesh, with the ions' part from the harmonic modes at Γ. One soft mode can dominate that part in a cell, so these are medians over every cell.", "known_error": "These weren't themselves checked against measurements. In 356 oxide cells both constants were a median 2% above those of a method in VASP, whose static constant erred by about 25% against measured oxides. That one was 1.6 to 1.8 times too high for five of nine films with much La or Zr, and only 0.4 to 0.6 of the four highest measured constants, those of Nb₂O₅, SrTa₂O₆, LaLuO₃ and a bismuth borate.", "electronic_dielectric_constant": 3.94, "static_dielectric_constant": 15.4, "mean_born_charges_e": {"Ga": 3.07, "Hf": 4.82, "O": -2.25}}, "run_times": ["r²SCAN+rVV10 relaxation, perturbation theory with a field and Allen–Feldman sums in our DFT code, 6 runs (99 atoms): 699 to 771 s each on 16 vCPUs (AMD EPYC)."]}